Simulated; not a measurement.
{"formula": "Rb2LiIrF6", "space_group": "Fm-3m", "property": "Mössbauer parameters", "of": {"nucleus": "193Ir"}, "method": {"name": "r²SCAN", "program": "dft", "known_error": "In our tests its isomer shifts missed 7 measured ones by 0.12 mm/s on average, of a range of 2.5, but none was in an alloy."}, "notes": ["The parameters are for atoms at rest. They are calculated with harder PAW data than usual. Velocities are for the γ ray of 73 keV.", "The isomer shift is against Ir metal, from the density at the nucleus by a straight line that is fitted to the measured shifts of 7 sites. So few sites make the known error itself unsure, and five of them are complex ions, which we calculated in salts of our own choice.", "The values leave out spin–orbit coupling.", "The remaining notes are on the crystal's structure and ground state.", "In our tests on compounds of Rh, Ir, Pd, Pt or Au with oxygen or a halogen, the gap in r²SCAN was typically 30 to 50% narrower than HSE06's, which may itself be too wide.", "With spin–orbit coupling a gap in r²SCAN is usually too narrow, so it needn't be nearer the real one than the gap without."], "structure": {"cell": {"a": 8.245}, "sites": [["Rb", "8c", 0.25, 0.25, 0.25], ["Li", "4a", 0, 0, 0], ["Ir", "4b", 0.5, 0.5, 0.5], ["F", "24e", 0.2544, 0, 0]], "relaxed_in": "r²SCAN", "starting_structure": "a calculated one from the Materials Project"}, "values": {"sites": {"Ir": {"isomer_shift_mm_per_s": -3.08, "quadrupole_splitting_mm_per_s": 0}}}, "ground_state": {"method": "r²SCAN", "program": "dft", "energy_above_hull_meV_per_atom": 8, "magnetic_order": "none"}, "notes_on_the_results": {"notes": ["By Löwdin's projections, Ir's d orbitals hold 7.17 electrons. These counts move charge from anions to cations, so they compare only between sites with like neighbours, and to about 0.03 electron."]}, "run_times": {"this_property": ["r²SCAN single point with electric field gradients (10 atoms, 7×7×7 k-mesh, 800 eV cutoff): 7 s on 4 vCPUs (AMD EPYC).", "r²SCAN single point (10 atoms, 7×7×7 k-mesh): 3 s on 4 vCPUs (AMD EPYC).", "Together these used 40 vCPU-seconds."]}}